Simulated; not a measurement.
{"formula": "La2Co2Ag", "space_group": "Cmmm", "property": "orbital make-up of the electronic states", "method": {"name": "r²SCAN, with Löwdin's projections of the states", "program": "our DFT code", "known_error": "In our tests on 61 crystals, our DFT code and VASP agreed within 0.05 eV on a centre and 1 point on a share nine times in ten, but another choice of orbitals often changes a share by 10 to 60% of itself, and typically moves a centre by 0.1 eV, or by 0.3 for an early metal's d and 0.7 for a metal's p."}, "notes": ["Our DFT code projects the states on free atoms' orbitals, made orthogonal by Löwdin's method, and our own script averages over energy, so counts and shares are approximate.", "A shell's centre is the mean energy of the middle 80% of its filled states, over all its element's atoms, and its marks are the means around their 10% and 90% points. Its count includes its share of the bonds, so a formally empty shell has one too.", "Energies are from the Fermi level, and states are counted down to −12 eV, or −17 for La 5d. A shell may have gaps between its marks, so its centre is a mean and needn't be a level. Weight in a distant band can pull a mark far out, and the centre too.", "Densities of states are of both spins, and are converged to about 5%, except beside narrow peaks and in dips. Those at the Fermi level are averaged over about 0.1 eV, so beside a steep edge they take in its tail.", "The rest of the states lies in shells that aren't named, such as most elements' outer s, or in no orbital, as between the atoms. Most metals' empty p shells aren't projected on, so their neighbours' counts and shares take in part of that weight.", "The d shell of La is wide enough to take in part of the neighbours' states, so its weight in the filled states and at the Fermi level can be too high.", "The f shell of La is empty in the free atom, so its count is mixed in from other states, and its weight in the filled states and at the Fermi level depends much on the projection.", "The remaining notes are on the crystal's structure and ground state.", "r²SCAN puts the magnetic metals Cr, Fe and Co too low in energy beside many of their compounds, so one that has been made can seem unstable, most of all where that element is among its competing phases.", "r²SCAN can give a metal moments that are too large, or that the real one lacks, and can choose the wrong order."], "values": {"filled_shells": {"La 5d": {"electrons_per_atom": 2.4, "centre_eV": -1.88, "lower_mark_eV": -4.3, "upper_mark_eV": -0.3}, "La 4f": {"electrons_per_atom": 0.2, "centre_eV": -1.46, "lower_mark_eV": -3.8, "upper_mark_eV": -0.2}, "Co 3d": {"electrons_per_atom": 7.8, "centre_eV": -2.04, "lower_mark_eV": -3.6, "upper_mark_eV": -0.7}, "Ag 4d": {"electrons_per_atom": 9.8, "centre_eV": -4.9, "lower_mark_eV": -5.1, "upper_mark_eV": -4.6}}, "states_at_the_fermi_level_per_eV_per_atom": 0.54, "mean_states_per_eV_per_atom_in_ranges_from_the_fermi_level": {"−1.5 to 0 eV": 1.01, "−0.3 to 0 eV": 0.83, "0 to 0.3 eV": 0.44, "0 to 1.5 eV": 1.01}, "shares_at_the_fermi_level_percent": {"La 5d": 46, "Co 3d": 24, "La 4f": 5, "Ag 4d": 1, "the rest": 24}, "states_at_the_fermi_level_per_eV_per_atom_of_its_element": {"La 5d": 0.61, "La 4f": 0.061, "Co 3d": 0.33, "Ag 4d": 0.032}}, "structure": {"cell": {"a": 3.945, "b": 14.193, "c": 4.057}, "sites": [["La", "4i", 0, 0.1316, 0], ["Co", "4j", 0, 0.2879, 0.5], ["Ag", "2c", 0.5, 0, 0.5]], "relaxed_in": "r²SCAN", "starting_structure": "a calculated one from the Alexandria database"}, "ground_state": {"method": "r²SCAN", "program": "our DFT code", "energy_above_hull_meV_per_atom": 49, "magnetic_order": "antiferromagnetic"}, "notes_on_the_results": {"notes": ["Within 1.5 eV of the Fermi level the density of states, per eV and atom and averaged over about 0.1 eV, is highest (1.48) at +1.15 eV. Within 1.5 eV of the Fermi level it is lowest (0.43) at +0.20 eV."]}, "run_times": {"this_property": ["Our DFT code, r²SCAN single point with density of states (10 atoms, 405 k-points, 2,312-point k-mesh for the density of states, spin-polarised): 62 s on 16 vCPUs (AMD EPYC)."]}}